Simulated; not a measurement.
{"formula": "Mg2SbO2(AsO4)", "space_group": "Cmcm", "property": "electric field gradients and quadrupole couplings", "method": {"name": "r²SCAN", "program": "dft", "known_error": "In our tests on 74 crystals, 83 quadrupole couplings of various elements lay typically 10% from the measured ones, and within 25% four times in five, though small ones can be far off."}, "notes": ["The gradients are for atoms at rest. Vzz is the tensor's principal value of largest size. A coupling is the size of eQVzz/h, for the isotope's tabulated quadrupole moment Q (Stone, IAEA, INDC(NDS)-0833, 2021). A site's number counts its element's sites in the structure's order.", "Spin–orbit coupling is left out, which can move the gradients at and beside Sb. In our tests it moved some heavy elements' by next to nothing, and Bi's in Bi₂Se₃ by over half.", "The remaining notes are on the crystal's structure and ground state.", "The gap in r²SCAN is typically 20 to 30% too narrow, by our tests."], "caution": "Some of these results are doubtful; see the notes after them.", "values": {"sites": {"Mg": {"Vzz_1e21_V_per_m2": 0.97, "asymmetry": 0.93, "isotope": "25Mg", "quadrupole_coupling_size_MHz": 4.64, "highest_NQR_line_MHz": 1.24}, "Sb": {"Vzz_1e21_V_per_m2": -28.8, "asymmetry": 0.2, "isotope": "121Sb", "quadrupole_coupling_size_MHz": 378, "highest_NQR_line_MHz": 112}, "As": {"Vzz_1e21_V_per_m2": 3.21, "asymmetry": 0.83, "Vzz_axis": "along c", "isotope": "75As", "quadrupole_coupling_size_MHz": 24.2, "highest_NQR_line_MHz": 13.4}, "O1": {"Vzz_1e21_V_per_m2": 5.88, "asymmetry": 0.76, "isotope": "17O", "quadrupole_coupling_size_MHz": 3.64, "highest_NQR_line_MHz": 1.0}, "O2": {"Vzz_1e21_V_per_m2": 12.0, "asymmetry": 0.25, "isotope": "17O", "quadrupole_coupling_size_MHz": 7.45, "highest_NQR_line_MHz": 2.21}, "O3": {"Vzz_1e21_V_per_m2": 12.9, "asymmetry": 0.14, "isotope": "17O", "quadrupole_coupling_size_MHz": 7.98, "highest_NQR_line_MHz": 2.38}}}, "structure": {"cell": {"a": 7.891, "b": 12.325, "c": 5.33}, "sites": [["Mg", "8g", 0.1937, 0.0949, 0.25], ["Sb", "4c", 0, 0.4168, 0.25], ["As", "4c", 0, 0.8005, 0.25], ["O", "8e", 0.3378, 0, 0], ["O", "8f", 0, 0.1158, 0.0033], ["O", "8g", 0.1758, 0.7269, 0.25]], "relaxed_in": "r²SCAN", "starting_structure": "a calculated one from the Open Quantum Materials Database"}, "ground_state": {"method": "r²SCAN", "program": "dft", "energy_above_hull_meV_per_atom": 35, "magnetic_order": "none"}, "notes_on_the_results": {"notes": ["By Löwdin's projections, As's p orbital along the axis of Vzz holds 0.69 electrons, and the two across it 0.67 each on average. These counts move charge from anions to cations, so they compare only between sites with like neighbours, and to about 0.03 electron. In our tests an imbalance of under 0.2 electron followed the gradient poorly.", "Where the asymmetry is near 1, Vzz's sign and axis say little."]}, "run_times": {"this_property": ["r²SCAN single point with electric field gradients (20 atoms, 175 k-points): 22 s on 4 vCPUs (AMD EPYC).", "r²SCAN single point (20 atoms, 175 k-points): 32 s on 4 vCPUs (AMD EPYC).", "Together these used 3.6 vCPU-minutes."]}}